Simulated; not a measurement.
{"material": "amorphous SiO₂/largely crystalline HfO₂ with an oxide layer of 50% Ba and 50% Te", "family": "dipole layers between amorphous silica and largely crystalline hafnia", "design": {"dopant": "Te", "codopant": "Ba", "share": 50}, "added_cations_1e14_per_cm2": {"Ba": 3.63, "Te": 3.63}, "method": "Learned potentials made this structure. NEP89 quenched the two films, and PET-MAD relaxed them, and then, with every mass set to 25 u, melted the middle of the stack at 5000 K, held it at 3200 K for 4.5 ps, cooled it to 1400 K in 9 ps and then to 100 K, and relaxed it. r²SCAN at 500 eV (PAW, Γ point, dipole correction) then relaxed it for up to 12 steps, towards 0.12 eV/Å. Atoms tagged 0 stayed where the potentials put them, and those tagged 2 moved as one body. The undoped stacks' and crystalline oxides' values were calculated beforehand in the DFT code, with the same PAW files. A threshold shift is the vacuum step of a blank, which is the same stack with a layer of HfO₂, less this stack's.", "check_against_measurements": "This method missed its check: for six elements, differences between mean shifts were 0.32 V off, where 0.25 was allowed and predicting no change gives 0.44. That supports a large change's direction, and not its size. The other quantities are unchecked. No measured shift was compared for Ba. No measured shift was compared for Te.", "limits": "There is no silicon channel, gate metal or fixed charge, and the layer was put at the interface by hand. The potentials have no explicit long-range electrostatics. PET-MAD's energies favour large dipoles more than r²SCAN's do, so it probably exaggerates differences between layers. The slab's free faces can set its gap. The melt's height is fixed by an assumed volume for each oxide, which the added thickness mostly repeats.", "note": "This is one small glass. Its step scatters from glass to glass by 0.6 to 1.2 V, depending on the layer, so only the mean of many is a prediction. A state's shares are as the DFT code divides it among the atoms, and another division would give other shares.", "zero_of_the_shifts": "The blank only adds HfO₂ to HfO₂, which should shift nothing, yet its vacuum step lies 0.26 ± 0.05 V from that of the stack with no layer, for an unknown cause. So the zero of these shifts is unsure by about that much, and those from the blank were mostly more negative than the measured ones.", "threshold_shift_of_all_cells_V": {"mean": -1.042, "standard_error": 0.08, "cells": 127, "mean_from_the_stack_with_no_layer": -0.766}, "r2SCAN": {"vacuum_step_hafnia_less_silica_eV": 0.06, "slab_gap_eV": 3.602, "highest_filled_state_shares": {"O": 0.91, "Si": 0.0, "Hf": 0.05, "Ba": 0.0, "Te": 0.04}, "lowest_empty_state_shares": {"O": 0.46, "Si": 0.02, "Hf": 0.02, "Ba": 0.02, "Te": 0.48}, "threshold_shift_V": -0.514, "largest_force_left_eV_per_angstrom": 0.105, "dopants": {"Ba": {"effective_coordination_number": 5.48, "oxygen_bond_angstrom": 2.705, "share_of_its_oxygens_on_Si": 0.22, "share_of_its_oxygens_on_Hf": 0.61}, "Te": {"effective_coordination_number": 3.1, "oxygen_bond_angstrom": 1.905, "share_of_its_oxygens_on_Si": 0.15, "share_of_its_oxygens_on_Hf": 0.62}}, "Si_O_Si_bridges": 47, "oxygens_on_one_Si": 3, "O_O_bonds": 0}, "structure_from_the_learned_potentials": {"cell_angstrom": [10.5, 10.5, 30.0], "elements": "O O Si Si Si O O O Si O O Si O O Si O Si O Si Si O O O O O Si O Si O O O O Si O Si Si O O Si O O O O Si O O O O O O Si O O Si O O O O O O Si O Si O Si Si O O O Si Si O O O O O O O Hf O O Hf O Hf O Hf Hf O Hf O Hf Hf O O Hf O O O Hf O O O O O O Hf O O Hf O O Hf O O Hf O Hf O Hf O Hf Hf Hf O Hf O Hf O O O Hf O O O O O O O O O Hf O O Hf O Ba O O O Te Te O O Ba Te Te O Ba O Ba O O O O", "tags": "11100011100110011011101000011110000000100010011110101111001111101011100022111121112122111221121122212221122111211111211112212211121212112211111211111111111111111111", "positions_angstrom": [[5.2, 9.305, 10.832], [9.602, 0.845, 10.557], [0.77, 6.404, 10.894], [5.177, 0.056, 6.853], [10.236, 8.836, 7.239], [8.065, 0.122, 8.552], [0.52, 2.383, 12.371], [1.711, 10.278, 10.362], [6.919, 1.702, 12.193], [1.141, 4.42, 7.632], [4.697, 5.555, 5.672], [1.355, 3.427, 11.309], [5.534, 2.446, 12.716], [2.021, 5.082, 5.267], [1.091, 3.98, 6.066], [1.605, 7.716, 11.349], [4.686, 9.063, 12.352], [6.965, 6.523, 6.815], [9.094, 10.072, 9.681], [4.791, 4.821, 9.424], [1.022, 6.326, 9.306], [5.476, 10.496, 8.416], [8.046, 6.816, 9.21], [4.266, 1.364, 6.454], [8.49, 2.088, 6.823], [3.159, 6.142, 5.798], [2.283, 10.496, 5.482], [5.335, 0.199, 9.998], [1.407, 5.085, 11.601], [1.922, 2.494, 10.088], [5.175, 6.182, 10.215], [9.384, 10.019, 6.443], [2.674, 8.983, 5.996], [4.204, 9.258, 6.573], [2.622, 1.268, 6.466], [8.585, 3.684, 6.479], [8.774, 4.814, 7.66], [2.877, 6.382, 7.385], [2.42, 1.064, 9.63], [6.706, 0.15, 6.246], [2.934, 7.616, 5.114], [1.292, 8.655, 6.827], [0.54, 9.749, 12.689], [8.154, 0.487, 6.974], [1.854, 2.555, 5.887], [8.425, 8.965, 10.689], [3.186, 4.759, 9.341], [2.878, 9.053, 17.386], [5.145, 3.567, 10.386], [9.471, 7.399, 7.046], [4.623, 3.569, 11.923], [7.084, 4.106, 5.888], [7.185, 6.814, 11.73], [9.693, 2.313, 11.295], [6.528, 0.958, 10.806], [4.775, 7.454, 12.568], [10.009, 3.853, 5.633], [5.543, 4.683, 8.036], [3.096, 9.486, 12.43], [9.725, 6.69, 11.26], [8.343, 7.328, 10.704], [5.26, 4.966, 12.554], [1.699, 9.283, 11.631], [2.164, 1.002, 8.026], [5.633, 6.352, 11.757], [2.068, 5.464, 8.448], [10.279, 3.565, 10.478], [3.953, 1.008, 10.165], [3.054, 3.31, 12.185], [8.352, 6.4, 7.678], [6.032, 5.204, 6.562], [10.206, 9.215, 8.819], [9.336, 3.321, 23.241], [1.83, 10.182, 22.623], [10.355, 8.902, 17.522], [2.44, 3.272, 15.055], [6.03, 6.56, 16.238], [9.836, 6.41, 18.817], [3.272, 8.582, 23.071], [0.291, 1.93, 17.11], [7.606, 4.385, 21.286], [8.57, 9.585, 19.242], [9.914, 8.665, 24.886], [5.747, 3.58, 21.826], [1.86, 1.587, 24.548], [3.041, 1.545, 22.885], [8.917, 2.126, 17.957], [5.011, 5.763, 21.938], [1.94, 3.172, 17.146], [4.089, 3.364, 23.037], [8.647, 1.402, 23.037], [0.622, 0.104, 20.948], [10.122, 5.217, 21.175], [6.771, 4.738, 23.782], [5.845, 10.489, 21.957], [10.139, 0.449, 19.029], [9.726, 7.015, 23.0], [7.173, 7.728, 24.813], [5.898, 6.602, 23.861], [1.994, 1.714, 21.114], [9.841, 10.157, 22.746], [1.465, 3.537, 22.748], [1.941, 8.633, 24.701], [6.929, 1.914, 22.145], [2.651, 8.198, 21.189], [0.587, 6.908, 24.461], [1.684, 6.797, 22.762], [7.626, 0.839, 18.835], [5.99, 7.438, 20.775], [10.312, 8.666, 20.489], [1.853, 5.012, 24.771], [3.298, 8.535, 19.288], [4.997, 3.848, 19.984], [8.193, 1.553, 16.057], [1.291, 0.029, 17.586], [0.886, 4.847, 16.316], [8.68, 5.225, 23.002], [7.857, 3.962, 17.958], [0.824, 3.368, 20.792], [7.238, 6.48, 19.41], [0.853, 6.937, 20.812], [2.984, 5.158, 23.062], [0.472, 3.37, 24.442], [7.45, 9.19, 20.909], [8.343, 8.525, 23.408], [9.856, 1.405, 24.729], [7.502, 6.865, 17.399], [2.812, 1.373, 17.137], [7.468, 0.837, 13.453], [7.34, 10.318, 23.405], [3.566, 5.053, 19.35], [9.877, 5.196, 24.782], [5.463, 1.444, 15.638], [5.357, 8.373, 22.624], [7.397, 6.916, 22.341], [5.0, 9.336, 20.192], [3.902, 6.748, 24.123], [4.268, 0.006, 23.309], [1.912, 3.639, 19.099], [7.517, 8.758, 17.79], [8.581, 4.863, 19.641], [4.694, 1.525, 21.326], [2.35, 5.104, 21.046], [0.648, 10.255, 24.335], [1.084, 7.596, 14.596], [3.141, 1.118, 14.116], [1.948, 6.873, 19.095], [8.198, 2.644, 11.87], [3.247, 5.757, 14.751], [0.034, 9.11, 14.46], [6.948, 0.386, 15.265], [2.066, 10.208, 19.461], [9.163, 6.755, 16.279], [4.037, 7.992, 15.423], [0.315, 7.019, 17.261], [1.618, 4.925, 14.527], [9.963, 1.707, 21.431], [4.869, 1.47, 18.756], [5.233, 9.799, 13.647], [5.378, 4.228, 15.556], [4.581, 6.861, 19.332], [1.209, 10.251, 15.37], [3.716, 4.284, 17.485], [9.817, 3.281, 19.39]]}, "structure_after_r2SCAN": {"cell_angstrom": [10.5, 10.5, 30.0], "elements": "O O Si Si Si O O O Si O O Si O O Si O Si O Si Si O O O O O Si O Si O O O O Si O Si Si O O Si O O O O Si O O O O O O Si O O Si O O O O O O Si O Si O Si Si O O O Si Si O O O O O O O Hf O O Hf O Hf O Hf Hf O Hf O Hf Hf O O Hf O O O Hf O O O O O O Hf O O Hf O O Hf O O Hf O Hf O Hf O Hf Hf Hf O Hf O Hf O O O Hf O O O O O O O O O Hf O O Hf O Ba O O O Te Te O O Ba Te Te O Ba O Ba O O O O", "tags": "11100011100110011011101000011110000000100010011110101111001111101011100022111121112122111221121122212221122111211111211112212211121212112211111211111111111111111111", "positions_angstrom": [[5.152, 9.376, 10.878], [9.602, 0.851, 10.539], [0.76, 6.414, 10.885], [5.177, 0.056, 6.853], [10.236, 8.836, 7.239], [8.065, 0.122, 8.552], [0.532, 2.363, 12.361], [1.73, 10.29, 10.341], [6.897, 1.707, 12.223], [1.141, 4.42, 7.632], [4.697, 5.555, 5.672], [1.357, 3.431, 11.311], [5.536, 2.491, 12.713], [2.021, 5.082, 5.267], [1.091, 3.98, 6.066], [1.569, 7.742, 11.332], [4.616, 9.121, 12.396], [6.965, 6.523, 6.815], [9.092, 10.072, 9.683], [4.793, 4.843, 9.433], [1.02, 6.332, 9.296], [5.476, 10.496, 8.416], [8.042, 6.815, 9.204], [4.266, 1.364, 6.454], [8.49, 2.088, 6.823], [3.159, 6.142, 5.798], [2.283, 10.496, 5.482], [5.327, 0.238, 10.004], [1.408, 5.092, 11.571], [1.904, 2.516, 10.067], [5.142, 6.225, 10.208], [9.384, 10.019, 6.443], [2.674, 8.983, 5.996], [4.204, 9.258, 6.573], [2.622, 1.268, 6.466], [8.585, 3.684, 6.479], [8.774, 4.814, 7.66], [2.877, 6.382, 7.385], [2.421, 1.088, 9.628], [6.706, 0.15, 6.246], [2.934, 7.616, 5.114], [1.292, 8.655, 6.827], [0.458, 9.808, 12.61], [8.154, 0.487, 6.974], [1.854, 2.555, 5.887], [8.425, 8.96, 10.685], [3.189, 4.751, 9.322], [2.387, 9.189, 17.364], [5.154, 3.609, 10.405], [9.471, 7.399, 7.046], [4.609, 3.596, 11.941], [7.084, 4.106, 5.888], [7.158, 6.828, 11.722], [9.693, 2.305, 11.311], [6.527, 0.994, 10.801], [4.752, 7.511, 12.573], [10.009, 3.853, 5.633], [5.543, 4.683, 8.036], [3.021, 9.511, 12.463], [9.709, 6.679, 11.258], [8.328, 7.324, 10.704], [5.2, 5.019, 12.557], [1.654, 9.31, 11.621], [2.164, 1.002, 8.026], [5.59, 6.398, 11.763], [2.068, 5.464, 8.448], [10.261, 3.566, 10.498], [3.96, 1.074, 10.126], [3.037, 3.312, 12.176], [8.352, 6.4, 7.678], [6.032, 5.204, 6.562], [10.206, 9.215, 8.819], [8.781, 3.494, 23.242], [1.275, 10.355, 22.624], [9.911, 9.048, 17.625], [2.025, 3.379, 15.021], [5.698, 6.684, 16.255], [9.148, 6.513, 18.556], [2.718, 8.755, 23.072], [-0.168, 2.086, 17.146], [7.052, 4.559, 21.279], [8.023, 9.762, 19.287], [9.36, 8.838, 24.887], [5.213, 3.749, 21.87], [1.306, 1.76, 24.549], [2.487, 1.718, 22.886], [8.428, 2.258, 17.996], [4.461, 5.937, 21.948], [1.49, 3.3, 17.111], [3.535, 3.537, 23.038], [8.093, 1.576, 23.038], [0.072, 0.295, 20.951], [9.557, 5.43, 21.123], [6.217, 4.911, 23.783], [5.291, 10.646, 21.972], [9.598, 0.628, 19.039], [9.172, 7.188, 23.001], [6.619, 7.901, 24.814], [5.343, 6.775, 23.862], [1.439, 1.899, 21.099], [9.286, 10.33, 22.747], [0.911, 3.71, 22.749], [1.387, 8.806, 24.702], [6.361, 2.09, 22.183], [2.096, 8.368, 21.188], [0.032, 7.081, 24.462], [1.129, 6.97, 22.764], [7.098, 1.018, 18.891], [5.435, 7.583, 20.768], [9.736, 8.831, 20.508], [1.298, 5.186, 24.772], [2.745, 8.688, 19.281], [4.469, 3.992, 20.022], [7.75, 1.695, 16.092], [0.793, 0.181, 17.572], [0.533, 5.022, 16.266], [8.126, 5.398, 23.003], [7.264, 4.035, 17.974], [0.297, 3.567, 20.772], [6.72, 6.695, 19.388], [0.298, 7.137, 20.868], [2.43, 5.331, 23.063], [-0.082, 3.543, 24.443], [6.887, 9.368, 20.925], [7.788, 8.698, 23.409], [9.302, 1.578, 24.73], [7.178, 7.105, 17.374], [2.346, 1.489, 17.086], [7.343, 0.812, 13.498], [6.786, 10.491, 23.406], [3.054, 5.15, 19.353], [9.322, 5.369, 24.783], [5.104, 1.468, 15.569], [4.803, 8.546, 22.625], [6.839, 7.09, 22.341], [4.451, 9.469, 20.168], [3.348, 6.922, 24.124], [3.714, 0.179, 23.31], [1.391, 3.808, 19.064], [7.015, 8.984, 17.779], [7.998, 5.013, 19.616], [4.138, 1.668, 21.324], [1.8, 5.278, 21.03], [0.094, 10.428, 24.336], [0.911, 7.715, 14.494], [2.77, 1.18, 14.186], [1.27, 7.09, 19.078], [8.217, 2.604, 11.93], [2.982, 5.828, 14.784], [-0.264, 9.111, 14.284], [6.62, 0.438, 15.275], [1.529, 10.368, 19.449], [8.776, 7.14, 16.099], [3.712, 8.093, 15.478], [-0.13, 7.226, 17.239], [1.324, 5.083, 14.523], [9.409, 1.886, 21.424], [4.387, 1.623, 18.759], [5.109, 9.854, 13.71], [5.127, 4.302, 15.721], [3.984, 6.987, 19.344], [0.662, 10.346, 15.33], [3.291, 4.342, 17.51], [9.296, 3.479, 19.381]]}, "run_times": ["melt and quench of 2 cells with the learned potential PET-MAD, 64 runs (164 atoms): 2,436 to 5,922 s each on 4 vCPUs (AMD EPYC, Intel Xeon).", "r²SCAN relaxation, 127 runs (164 atoms): 134 to 1,048 s each on 16 vCPUs (AMD EPYC, Intel Xeon).", "HSE06 single point, 4 runs (164 atoms): 400 to 877 s each on 16 vCPUs (AMD EPYC, Intel Xeon)."]}